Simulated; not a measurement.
{"formula": "YV6Sn4Ge2", "space_group": "P6/mmm", "property": "Mössbauer parameters", "of": {"nucleus": "119Sn"}, "method": {"name": "r²SCAN", "program": "dft", "known_error": "In our tests its isomer shifts missed 27 measured ones by 0.12 mm/s on average, and its splittings were typically a quarter off, and too large for tin(II)."}, "notes": ["The parameters are for atoms at rest. Velocities are for the γ ray of 23.87 keV. The splitting has the sign of eQVzz, for the excited level's tabulated quadrupole moment Q of −132 mb (Stone, IAEA, INDC(NDS)-0833, 2021). A site's number counts its element's sites in the structure's order.", "The hyperfine field rests on the calculated magnetic order, leaves out its orbital and dipolar parts, and isn't given as a value. At Sb in Pd₂MnSb it was 15% too large (Phys. Rev. C 13, OSTI 7362589).", "The isomer shift is against CaSnO₃ or SnO₂, from the density at the nucleus by a straight line that is fitted to the measured shifts of 27 sites. How well it ranks similar crystals hasn't been tested.", "Spin–orbit coupling is left out, which can move the gradients at and beside Sn. In our tests it moved some heavy elements' by next to nothing, and Bi's in Bi₂Se₃ by over half.", "The gradients are those of the magnetic state, whose order, uneven filling of the orbitals or slight distortion can give a site a gradient or an asymmetry that the structure's symmetry forbids.", "The remaining notes are on the crystal's structure and ground state.", "r²SCAN puts grey tin, the reference for Sn, about 0.1 eV per atom too far below white tin, the metal (against the real difference in Mehl et al., arXiv:2010.07168). So a metal's formation energy can be about 0.1 eV too high for each Sn atom, as our fit to measured intermetallics also finds, with a wide scatter. That changes its energy above the hull only where elemental Sn is a competing phase."], "caution": "The crystal's structure or ground state is in some doubt; see the notes after the results.", "values": {"sites": {"Sn1": {"isomer_shift_mm_per_s": 1.92, "quadrupole_splitting_mm_per_s": 1.96, "Vzz_1e21_V_per_m2": -23.6, "asymmetry": 0.07, "Vzz_axis": "along c", "contact_hyperfine_field_T": null}, "Sn2": {"isomer_shift_mm_per_s": 1.72, "quadrupole_splitting_mm_per_s": -0.25, "Vzz_1e21_V_per_m2": 2.96, "asymmetry": 0.21, "Vzz_axis": "along c (along its bonds to Sn and Y)", "contact_hyperfine_field_T": null}}, "mean_isomer_shift_mm_per_s": 1.82}, "structure": {"cell": {"a": 5.442, "c": 8.932}, "sites": [["Y", "1a", 0, 0, 0], ["V", "6i", 0.5, 0, 0.2346], ["Sn", "2d", "1/3", "2/3", 0.5], ["Sn", "2e", 0, 0, 0.3359], ["Ge", "2c", "1/3", "2/3", 0]], "relaxed_in": "r²SCAN", "starting_structure": "a calculated one from the Open Quantum Materials Database"}, "ground_state": {"method": "r²SCAN", "program": "dft", "energy_above_hull_meV_per_atom": 14, "magnetic_order": "ferrimagnetic", "kind_of_order_is_decided_in_this_method": false}, "notes_on_the_results": {"notes": ["At Sn1 the calculation gives a contact hyperfine field of −5.8 T, counted as positive along the crystal's net spin moment.", "At Sn2 the calculation gives a contact hyperfine field of −7.6 T, counted as positive along the crystal's net spin moment.", "By Löwdin's projections, Sn1's valence shell holds 1.44 s and 2.83 p electrons, of which the p orbital along the axis of Vzz holds 1.15 electrons, and the two across it 0.84 each on average; Sn2's valence shell holds 1.39 s and 3.04 p electrons, of which the p orbital along the axis of Vzz holds 0.97 electrons, and the two across it 1.04 each on average. These counts move charge from anions to cations, so they compare only between sites with like neighbours, and to about 0.03 electron. In our tests such counts followed large changes of a gradient, but not always those of about 10%. In a few test crystals an s electron was worth about +3.6 mm/s of shift, and a p electron −0.4.", "The remaining notes are on the crystal's structure and ground state.", "The magnetic order is undecided, since the lowest states are too close to rank with confidence. Only some starts reach its moments, and DFT often gives such a metal moments that the real one lacks, so this one's may not be real."]}, "run_times": {"this_property": ["r²SCAN single point with electric field gradients, 2 runs (13 atoms, spin-polarised): 48 s (384 k-points) and 2.0 min (864 k-points) on 16 vCPUs (AMD EPYC).", "r²SCAN single point (13 atoms, 600 k-points, spin-polarised): 1.9 min on 16 vCPUs (AMD EPYC).", "Together these used 77 vCPU-minutes."]}}